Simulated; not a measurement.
{"formula": "CuGeO3", "space_group": "R-3", "property": "dielectric response", "method": {"name": "r²SCAN finite displacements for the vibrations and the Born charges, by forces and Berry phases, and HSE06 perturbation theory for the electronic permittivity, at 0 K, in its magnetic order", "program": "dft", "known_error": "In our tests of this method on magnetic insulators in which HSE06 gave a value, most of them with a U, the electronic permittivity was typically 5% from the measured one (12 crystals, whose mean errors reached 10%), and the static one typically 7% (15, many measured at room temperature, whose mean errors reached 21%)."}, "notes": ["Perturbation theory here doesn't take r²SCAN with spin, so the electronic permittivity is HSE06's, on the same structure.", "The indices and the reflectance, at normal incidence, hold well below the gap and above the vibrations, and the polarisability is by Clausius and Mossotti's relation. A single permittivity is a mean over directions, and the single index and the reflectance follow from the mean electronic permittivity. The principal indices are listed lowest first, and the birefringence is their spread.", "Tensors have x along a and y in the plane of a and b, and a Born tensor is that of the atom at its site's listed position, with a row for each direction of the field. An element's sites are numbered in the structure's order.", "The listed frequencies are harmonic, at Γ and transverse, with each degenerate set given once. Stability away from Γ wasn't calculated.", "The remaining notes are on the crystal's structure and ground state.", "r²SCAN can choose the wrong magnetic order, or give one to a crystal that really has none."], "caution": "The crystal's structure or ground state is in some doubt; see the notes after the results.", "structure": {"cell": {"a": 14.896, "c": 7.981}, "sites": [["Cu", "18f", 0.0098, 0.4101, 0.4479], ["Ge", "18f", 0.0412, 0.8207, 0.5356], ["O", "18f", 0.0104, 0.7073, 0.4226], ["O", "18f", 0.0469, 0.5474, 0.3734], ["O", "18f", 0.0732, 0.1826, 0.4002]], "relaxed_in": "r²SCAN", "starting_structure": "a calculated one from the Materials Cloud three-dimensional crystals database, as copied in the data set Massive Atomic Diversity"}, "values": {"static_permittivity": 4.43, "electronic_permittivity": 2.67, "ionic_permittivity": 1.76, "refractive_index": 1.63, "principal_refractive_indices": [1.622, 1.622, 1.654], "birefringence": 0.032, "reflectance_below_the_gap": 0.058, "electronic_polarisability_Å3_per_formula_unit": 7.26, "static_permittivity_tensor": [[4.57, 0, 0], [0, 4.57, 0], [0, 0, 4.14]], "electronic_permittivity_tensor": [[2.63, 0, 0], [0, 2.63, 0], [0, 0, 2.74]], "born_charges_e": [{"site": "Cu", "mean": 1.67, "tensor": [[1.02, -0.78, -0.42], [-0.69, 1.95, -0.27], [-0.58, -0.32, 2.04]]}, {"site": "Ge", "mean": 3.38, "tensor": [[3.53, 0.49, -0.05], [0.35, 3.66, -0.1], [0.7, 0.36, 2.94]]}, {"site": "O1", "mean": -1.64, "tensor": [[-1.17, 0.3, -0.31], [0.28, -1.92, -0.28], [-0.31, -0.33, -1.82]]}, {"site": "O2", "mean": -1.63, "tensor": [[-1.05, 0.3, 0.43], [0.31, -1.86, 0.57], [0.54, 0.71, -1.99]]}, {"site": "O3", "mean": -1.78, "tensor": [[-3.03, -0.33, -0.31], [-0.29, -1.15, -0.11], [-0.32, -0.18, -1.17]]}], "infrared_active_frequencies_cm-1": [73, 102, 122, 141, 143, 162, 193, 199, 219, 237, 252, 291, 303, 312, 350, 358, 506, 522, 548, 574, 575, 594, 727, 735, 763, 773, 842, 869], "permittivity_that_each_adds": [0.01, 0.03, 0.03, 0.0, 0.01, 0.06, 0.02, 0.09, 0.0, 0.06, 0.02, 0.02, 0.26, 0.02, 0.1, 0.0, 0.06, 0.02, 0.26, 0.0, 0.09, 0.08, 0.0, 0.17, 0.14, 0.12, 0.07, 0.0], "other_optical_frequencies_cm-1": [68, 75, 118, 130, 145, 159, 165, 175, 180, 190, 216, 229, 279, 280, 320, 330, 367, 369, 427, 498, 538, 554, 570, 591, 741, 744, 794, 831, 852, 867], "highest_polar_longitudinal_frequency_cm-1": 881}, "measured": ["Measured on CuGeO3 (Pmma): electronic permittivity 3 (along y, axis labelled y in source).", "Measured on CuGeO3 (Pmma): electronic permittivity 3.5 (along x, axis labelled x in source).", "Measured on CuGeO3 (orthorhombic, Pmma): highest zone-centre phonon 880 cm⁻¹ (powder, 300 K, FT-Raman spectroscopy).", "Measured on CuGeO3 (orthorhombic, non-dimerized, Pmma): highest zone-centre phonon 890.9 cm⁻¹ (single crystal, inelastic neutron scattering).", "Measured on CuGeO3 (Pmma): highest zone-centre phonon 879 cm⁻¹ (Raman scattering)."], "ground_state": {"method": "r²SCAN", "program": "dft", "energy_above_hull_meV_per_atom": 53, "magnetic_order": "antiferromagnetic"}, "notes_on_the_results": {"notes": ["Of the 1.76 that the ions add to the mean permittivity, 0.26 comes from the vibration at 548 cm⁻¹ (kinetic energy 82% O and 14% Cu), 0.26 from that at 303 cm⁻¹ (68% O, 20% Ge and 11% Cu) and 0.17 from that at 735 cm⁻¹ (85% O and 14% Ge). The polar vibrations' mean frequency, weighted by what each adds and taken over inverse squares, is 351 cm⁻¹. That leaves out those under 162 cm⁻¹, which together add only 0.08.", "The lowest optical vibration's kinetic energy is 49% Ge, 37% O and 14% Cu, and the highest one's 95% O.", "The structure's symmetry forbids piezoelectricity.", "For comparison, the crystal was relaxed again and calculated wholly in PBEsol, with a U of 7 eV on Cu. Its volume there is 0.7% larger. That gives a mean electronic permittivity of 3.21 and a static one of 5.09, with the lowest vibration at 62 cm⁻¹. That relaxation, and any run in PBEsol with phonons or Berry phases, count in this record's times, but not in its values.", "The remaining notes are on the crystal's structure and ground state.", "Another structure of this formula, a measured one (COD 1539510) in space group Pmma, lies 17 meV per atom below the crystal.", "Without a U, the gap in r²SCAN of a compound with moments on an open d shell can be several times too narrow."]}, "run_times": {"this_property": ["r²SCAN finite-difference Γ-point phonons with their ground state (60 atoms, 3×3×3 k-mesh, spin-polarised): 5.1 h on 16 vCPUs (AMD EPYC).", "r²SCAN single point with Berry-phase polarisation, 31 runs (60 atoms, 3×3×3 k-mesh, spin-polarised): 6.9 to 39 min each on 16 vCPUs (AMD EPYC), summing to 11 h.", "HSE06 single point (60 atoms, 2×2×2 k-mesh, spin-polarised): 2.1 min on 16 vCPUs (AMD EPYC).", "HSE06 DFPT permittivity and Born charges with their ground state (60 atoms, 2×2×2 k-mesh, spin-polarised): 9.0 h on 32 vCPUs (AMD EPYC).", "PBEsol+U single point, 3 runs (60 atoms, spin-polarised): from 16 s (3×3×3 k-mesh) to 43 s (54 k-points) on 16 vCPUs (AMD EPYC), summing to 80 s.", "PBEsol+U search for the lowest filling of the orbitals (60 atoms, 4 k-points, spin-polarised, light settings): 31 s on 4 vCPUs (AMD EPYC).", "PBEsol+U relaxation (60 atoms, 3×3×3 k-mesh, spin-polarised, 6 steps): 29 s on 16 vCPUs (AMD EPYC).", "PBEsol+U single point with band energies, 2 runs (60 atoms, 54 k-points, spin-polarised): 35 s (bands at 3 k-points) and 79 s (bands at 28 k-points) on 16 vCPUs (AMD EPYC).", "PBEsol+U DFPT Γ-point phonons, permittivity and Born charges with their ground state (60 atoms, 3×3×3 k-mesh, 4×4×4 k-mesh for the field's response in a reduced basis, spin-polarised): 12 h on 32 vCPUs (Intel Xeon).", "Together these used 945 vCPU-hours."]}}